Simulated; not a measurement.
{"formula": "Sr4Al6O12Se", "space_group": "I-43m", "property": "lattice thermal conductivity", "of": {"temperature_K": 300}, "method": {"name": "the phonons' Boltzmann equation with three-phonon, four-phonon and isotope scattering, and wave-like tunnelling between branches, on forces from r²SCAN", "program": "The DFT code, phono3py 4.13 and FourPhonon 1.3, with our own scripts for the force constants", "known_error": "In our test of r²SCAN near 300 K on 44 crystals that are bonded in three dimensions, it lay typically 13% above single crystals' measured values and 50% above polycrystals', and one in ten was off by a factor of 2."}, "notes": ["The crystal is taken as perfectly ordered, and any mixing of its elements on one kind of site, as in a solid solution, would usually lower the conductivity, and greatly if their masses differ widely.", "The conductivity is a mean over directions, for the perfect lattice as it is at 0 K, whether or not that survives to this temperature.", "The force constants were fitted to the forces in 48 randomly displaced supercells, with Born charges found by perturbation theory with r²SCAN.", "The strongest bonds set the cubic forces' share, which says little of a loosely held atom.", "The carriers' medians are weighted by the heat that each mode carries, and that of the free path needn't be the product of the other two. These medians follow whichever modes still carry the heat, so more scattering can raise them.", "Branches are counted from the lowest at each wavevector.", "The phonons' mesh has 343 wavevectors, and a listed mode's share of the heat is that of all its equivalent wavevectors together. The modes nearest Γ also stand for the longer waves that the mesh misses, so their shares, and those of the lowest frequencies, depend on the mesh. The four-phonon rates are sampled at random, so the lifetime and share of a mode that is scattered mostly that way can be far off.", "Tunnelling between branches is in the conductivity, and is left out of the shares of the heat and of the medians.", "The grains' walls are taken to scatter every phonon.", "Wavevectors q are in the reciprocal axes of the conventional cell.", "The remaining notes are on the crystal's structure and ground state.", "The gap in r²SCAN is typically 20 to 30% too narrow, by our tests."], "structure": {"cell": {"a": 9.319}, "sites": [["Sr", "8c", 0.1921, 0.1921, 0.1921], ["Al", "12d", 0.25, 0.5, 0], ["O", "24g", 0.1537, 0.1537, 0.453], ["Se", "2a", 0, 0, 0]], "relaxed_in": "r²SCAN", "starting_structure": "a calculated one from the Materials Project"}, "values": {"conductivity_W_per_m_K": 1.8, "isotopically_pure_conductivity_W_per_m_K": 1.8, "conductivity_in_100_nm_grains_W_per_m_K": 1.6, "frequency_below_which_heat_is_carried_in_100_nm_grains_cm-1": {"50%": 125, "90%": 502}, "percent_of_heat_by_the_lowest_three_branches_in_100_nm_grains": 31, "lattice_thermal_diffusivity_mm2_per_s": 1.1, "isochoric_heat_capacity_MJ_per_m3_K": 1.7, "heat_carriers": {"median_free_path_nm": 2.6, "median_speed_km_per_s": 2.6, "median_lifetime_ps": 1.2, "percent_of_heat_capacity_that_carries_half_the_heat": 4.8}, "frequency_below_which_heat_is_carried_cm-1": {"50%": 98, "90%": 485}, "percent_of_heat_by_frequency_cm-1": {"0 to 100": 50, "100 to 200": 11, "200 to 300": 9, "300 to 400": 14, "400 to 500": 6, "500 to 600": 8, "over 600": 2}, "percent_of_heat_by_branch": {"1": 18, "2": 16, "3": 5, "4": 2, "5": 1, "6": 2, "7 to 69": 56}, "modes_that_carry_the_most_heat": [{"branch": 1, "at": "q = (1/7, 1/7, 0)", "equivalent_wavevectors": 12, "frequency_cm-1": 20, "speed_km_per_s": 2.7, "lifetime_ps": 29, "percent_of_heat": 10.8}, {"branch": 2, "at": "q = (1/7, 1/7, 0)", "equivalent_wavevectors": 12, "frequency_cm-1": 26, "speed_km_per_s": 3.1, "lifetime_ps": 21, "percent_of_heat": 10.0}, {"branch": 3, "at": "q = (1/7, 1/7, 0)", "equivalent_wavevectors": 12, "frequency_cm-1": 46, "speed_km_per_s": 5.5, "lifetime_ps": 1.9, "percent_of_heat": 2.8}, {"branch": 2, "at": "q = (2/7, 1/7, 1/7)", "equivalent_wavevectors": 24, "frequency_cm-1": 39, "speed_km_per_s": 2.7, "lifetime_ps": 4.2, "percent_of_heat": 2.2}, {"branch": 1, "at": "q = (2/7, 1/7, 1/7)", "equivalent_wavevectors": 24, "frequency_cm-1": 35, "speed_km_per_s": 2.0, "lifetime_ps": 7.2, "percent_of_heat": 2.2}, {"branch": 1, "at": "q = (2/7, 0, 0)", "equivalent_wavevectors": 6, "frequency_cm-1": 35, "speed_km_per_s": 3.0, "lifetime_ps": 7.6, "percent_of_heat": 1.4}, {"branch": 2, "at": "q = (2/7, 0, 0)", "equivalent_wavevectors": 6, "frequency_cm-1": 35, "speed_km_per_s": 3.0, "lifetime_ps": 7.6, "percent_of_heat": 1.4}, {"branch": 9, "at": "q = (2/7, 1/7, 1/7)", "equivalent_wavevectors": 24, "frequency_cm-1": 83, "speed_km_per_s": 2.9, "lifetime_ps": 2.3, "percent_of_heat": 1.4}], "heat_capacity_weighted_anharmonic_linewidth_percent_of_frequency": 3.8, "cubic_forces_at_classical_thermal_displacements_percent_of_harmonic": 15, "four_phonon_percent_of_heat_carrying_phonons_scattering": 22, "tunnelling_percent_of_conductivity": 29}, "ground_state": {"method": "r²SCAN", "program": "dft", "energy_above_hull_meV_per_atom": 2, "magnetic_order": "none"}, "notes_on_the_results": {"notes": ["The conductivity would be 24% higher without four-phonon scattering, and unchanged in the relaxation-time approximation.", "Our own correction for the longest sound waves, which phono3py's mesh samples poorly, gives 8% of the conductivity.", "Tunnelling isn't calculated again for the mean values without four-phonon scattering, with one isotope of each element and in grains, but is held at 0.53 W/(m K).", "By the fitted force constants, the lowest optical mode at Γ is 50 cm⁻¹, with 56% of its kinetic energy on Sr and 34% on O; and the lowest mode of the waves that double the cell, at N, is 31 cm⁻¹, with 48% of its kinetic energy on Sr, 30% on Se and 16% on O. Under 40 cm⁻¹ the fit can be off by tens of cm⁻¹, and can hide a weak instability.", "A separate calculation of its harmonic spectrum, by frozen waves, found no imaginary mode at its own wavevectors."]}, "run_times": {"this_property": ["Drawing of randomly displaced supercells: 2 s on 4 vCPUs (AMD EPYC).", "r²SCAN single point, 27 runs: from 12 s (69 atoms, 2 k-points) to 1.9 min (69 atoms, 4 k-points) on 4 vCPUs, summing to 14 min.", "r²SCAN single point, 24 runs: from 5 s (92 atoms, 2 k-points) to 33 s (115 atoms, 2×2×2 k-mesh) on 16 vCPUs, summing to 5.2 min.", "r²SCAN single point (115 atoms, 4 k-points): 3 s on one H100 GPU.", "r²SCAN DFPT permittivity and Born charges with their ground state (23 atoms, 3×3×3 k-mesh, further k-points of its own for the field's response): 59 s on 4 vCPUs (Intel Xeon Platinum 8488C).", "phono3py and FourPhonon, phonon Boltzmann transport with three-phonon scattering and randomly sampled four-phonon processes, after a fit of force constants to given forces (23 atoms, 343 three-phonon q-points): 2.0 min on 16 vCPUs (AMD EPYC).", "Together these used 2.9 vCPU-hours and 3 s of an H100."]}}